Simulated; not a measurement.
{"reaction": "[Sn(OH)₄(H₂O)₂] + NO₃⁻ + H⁺ ⇌ [Sn(NO₃)(OH)₃(H₂O)₂] + H₂O", "what": "Exchange of hydroxide, oxide or water for NO₃⁻, and a proton, to give Sn(IV) with 1 × nitrate, at a net charge of 0", "ligand": {"name": "nitrate", "as_a_neutral_molecule": "HNO₃", "SMILES_without_its_movable_protons,_and_with_its_donors_numbered": "[O-:1][N+]([O-:2])=[O:3]"}, "about": "An equilibrium in water at 25 °C and infinite dilution, of the sort that decides what wet etches, cleans and polishes dissolve and keep in solution. A complex here has one central atom, and is given in its lowest form found, with whatever number of bound waters that has. Ions and ligands are crossed to fill series, so many of these species would really precipitate, polymerise or react further, or form too slowly to be seen, and none of that is considered.", "series": ["Exchange of hydroxide, oxide or water for NO₃⁻, and a proton, to give M(IV) with 1 × nitrate, at a net charge of 0", "Exchange of hydroxide, oxide or water for L, with a charge of −1, and a proton, to give Sn(IV) with 1 × L, at a net charge of 0", "Exchange of hydroxide, oxide or water for NO₃⁻, and a proton, to give Sn(IV) with n × nitrate, at a net charge of 0", "Exchange of hydroxide, oxide or water for NO₃⁻, and a proton, to give Sn(IV) with 1 × nitrate, at a net charge of q"], "method": {"solvent": "There are two models of the water, both inside a continuum. The fuller one gives each solute 12 explicit outer waters, beyond any that are bound to its centre. The other has no outer waters. The continuum has no hydrogen bonds, and hydrates small or highly charged ions too weakly, so without outer waters a reaction that neutralises charge is often too favourable by many powers of ten.", "structures": "The learned potential OrbMol-v2, with a cheap continuum and corrections from DFT, searched the number of bound waters, the donors, the protons' places, the shape and the conformation. The lowest forms were then relaxed in B3LYP-D4 by PySCF, in C-PCM water with SMD's radii, with def2-SVP on H to F, def2-TZVP on heavier atoms (less the main groups' f functions), and diffuse functions on N, chalcogens and halogens. They were ranked by their free energy in ωB97M-V, the main method, less 8 kJ/mol for each bound water, which is our estimate of its gain from outer waters. The lowest was given outer waters, as were any close second and any likely form with one or two more bound waters, which may last only among outer ones. The lowest of those was then taken, by that method and the potential's vibrations, or by DFT's own where those were in doubt. It's used in every method. The model with no outer waters uses the form from which that cluster was begun, which needn't be its own lowest. Except under its clusters, a species is described below as it is with no outer waters.", "outer_waters": "The learned potential searched about 250 arrangements of the outer waters on that form, and B3LYP-D4 relaxed the whole of the likeliest cluster in which the solute keeps its protons and ligands. Its vibrations are from one-sided differences of DFT's forces, less the potential's estimate of their anharmonic error. A solute X has the chemical potential of X(H₂O)₁₂, less that of (H₂O)₁₂ at a twelfth of the liquid's concentration. One minimum so stands for the liquid's many arrangements. Bound waters may come off as it relaxes, which leaves more than 12 outer ones, and those further ones are subtracted at water's own chemical potential. The solute's conformation isn't searched again among the waters, so it may keep an inner hydrogen bond that they would really open. A free ligand, or an ion with only water's ligands, usually has the mean of two or three independent searches. Any CCSD(T) value with outer waters is ωB97M-V's, plus what CCSD(T) changes in the reaction without them, in which each proton is for this counted as H₃O⁺ less H₂O. There is none if a species has another form among the waters.", "free_energies": "All methods share the terms for nuclear motion: a rigid rotor with B3LYP-D4's unscaled harmonic vibrations, from differences of its forces, with Grimme's free-rotor entropy for modes under about 100 cm⁻¹. Small imaginary wavenumbers, which waters' nearly free turns often give, count as real. The terms include the spin's multiplicity and the symmetry number, which for a complex and its clusters is that of its donors on the nearest ideal polyhedron, halved if it's chiral and its ligand isn't. A linear complex has the whole molecule's, if that is larger. Other forms, conformers and orbital degeneracy aren't counted. Solutes are at 1 mol/L, and water is the pure liquid.", "energies": "Final energies are single points by PySCF, in the def2-TZVPD basis with density fitting, in SMD's continuum of water at 25 °C, with SMD18's radii for Br and I and at least 2 Å for each metal. Elements past Kr have def2's scalar-relativistic core potentials, and there is no other relativity, no spin–orbit coupling and no counterpoise correction. The second continuum is C-PCM, with 1.2 times the van der Waals radii (1.32 Å for H, and at least 2.4 Å for metals) and no surface tensions. The values in a vacuum are on the same structures. There most ions with two or more negative charges don't bind their last electrons, which only the basis holds in. CCSD(T) is a composite estimate of its basis limit in a vacuum, with ωB97M-V's solvation energy added: Hartree–Fock in quadruple zeta, MP2's correlation extrapolated from triple and quadruple zeta (both by PySCF), and Psi4's DLPNO-CCSD(T) less its local MP2 in triple zeta, with its normal cut-offs, but for a tight one on pairs and looser ones on triples. The bases are jun-cc-pV(n+d)Z for H, B to F and Al to Cl, cc-pwCVnZ for the d block, and aug-cc-pwCVnZ less its highest diffuse shell for the heavier p block, with core potentials from Cu on. The d block's outer cores and the heavier p block's d shells are correlated, and other cores are frozen. On 14 small reactions of ours, the local approximation was 0.014 eV (0.6% of their mean size) from canonical CCSD(T) on average, and at most 0.04 eV (3%), and bound every complex a little too weakly.", "water": "With outer waters, a water molecule's chemical potential is the step from (H₂O)₁₂ to (H₂O)₁₃, by the means of about 16 searches of each. Without them, it's that of one molecule in the continuum, at 55.34 mol/L.", "protons": "With outer waters, the proton's chemical potential is calculated, as the step from (H₂O)₁₂ to H⁺(H₂O)₁₂. Without them it isn't calculated: its hydration free energy is −1112.5 kJ/mol, which Tissandier and colleagues derived from measurements (as given by Kelly, Cramer and Truhlar, J. Phys. Chem. B 111, 408).", "properties": "Charges, spins and Wiberg's bond orders are of ωB97M-V's orbitals in SMD, in intrinsic atomic orbitals that are built on the free atoms' Hartree–Fock orbitals. The frontier levels are that calculation's too, where the lowest empty one is often a diffuse state, and the dipole is about the centre of mass.", "tests": "Of 464 species that were searched again with twice the starts, 13 came out over 14 kJ/mol lower with outer waters, which is 2.5 powers of ten in a constant, and 13 as much higher. The largest fall was 25 kJ/mol. Of 925 searches of outer waters on ions that had several, 1 ended over 25 kJ/mol above their middle one, or the lower of two. Such a stray is left out, but wouldn't be noticed in a complex with a ligand, which nearly always has only one. In 189 reactions with no outer waters, ωB97M-V/def2-QZVPPD was 2.9 kJ/mol from the main method on average (4.2% of their free energies' mean size). In 189 reactions with no outer waters, ωB97M-V by Psi4 was 0.9 kJ/mol from the main method on average (1.3% of their free energies' mean size).", "runs": "The runs below include those on rival forms, whose warnings needn't apply to the forms that are used."}, "results": [{"model": "with 12 outer waters", "equation": "[Sn(OH)₄(H₂O)₂] + NO₃⁻ + H⁺ ⇌ [Sn(NO₃)(OH)₃(H₂O)₂] + H₂O", "known_error": "We found too few measured constants of this sort to check it. As a rough guide, this is the check of our binding constants. Against 553 binding constants that were measured, or follow from measured constants, ωB97M-V's values with 12 outer waters were 2.5 powers of ten off on average (50% of their mean size), with a mean error of +1.8.", "scatter": "Independent searches of one solute's outer waters scatter by about 6 kJ/mol, which here is a standard deviation of about 1.3 in the value.", "log₁₀ K of exchange": {"ωB97M-V": 1.5, "PBE0-D3(BJ)": 1.5, "r²SCAN-D4": 1.2, "CCSD(T)": 2.4}, "agreement": "The 4 methods agree in sign, and span 1.2, or 80% of ωB97M-V's value. They share the structures and the model of the water, whose errors aren't in that spread."}, {"model": "with no outer waters", "equation": "[Sn(OH)₄(H₂O)₂] + NO₃⁻ + H⁺ ⇌ [Sn(NO₃)(OH)₃(H₂O)₂] + H₂O", "known_error": "We found too few measured constants of this sort to check it. As a rough guide, this is the check of our binding constants. Against 553 binding constants that were measured, or follow from measured constants, ωB97M-V's values with no outer waters were 9.3 powers of ten off on average (185% of their mean size), with a mean error of +9.3.", "log₁₀ K of exchange": {"ωB97M-V": -0.4, "PBE0-D3(BJ)": 1.9, "r²SCAN-D4": 1.7, "LC-ωPBE-D3(BJ)": 1.8, "CCSD(T)": 2.2}, "agreement": "The 5 methods differ in sign, and span 2.6. They share the structures and the model of the water, whose errors aren't in that spread.", "in_another_continuum": {"ωB97M-V in C-PCM": 0.3}}], "free_energy's_parts_kJ_per_mol": {"ωB97M-V energy in a vacuum": -1380.4, "ωB97M-V SMD solvation": 204.0, "the protons' cited hydration": 1112.5, "B3LYP-D4 nuclear motion, with spin and symmetry": 66.0, "total with no outer waters": 2.1, "ωB97M-V change to the model with outer waters": -10.5, "total with 12 outer waters": -8.4}, "species": [{"species": "[Sn(OH)₄(H₂O)₂]", "spin": "singlet", "coordination_number": 6, "shape": "distorted octahedral", "opposite_each_other": ["H₂O and OH", "H₂O and OH", "OH and OH"], "bonds_to_the_centre": [{"donor": "OH", "B3LYP-D4_lengths_Å": [2.021, 2.025, 2.031, 2.033], "ωB97M-V_bond_orders": [0.61, 0.6, 0.59, 0.59]}, {"donor": "H₂O", "B3LYP-D4_lengths_Å": [2.294, 2.31], "ωB97M-V_bond_orders": [0.26, 0.26]}], "ωB97M-V_charges_e": {"Sn": 1.96, "OH, on average": -0.58, "H₂O, on average": 0.17}, "most_positive_proton": {"on": "O", "ωB97M-V_charge_e": 0.441, "B3LYP-D4_bond_length_Å": 0.973}, "ωB97M-V_levels_eV": {"highest filled": -10.799, "lowest empty": 0.226}, "ωB97M-V_dipole_D": 6.47, "ωB97M-V_SMD_solvation_energy_kJ_per_mol": -150.7, "CCSD_T1_diagnostic": 0.0139, "B3LYP-D4_zero_point_energy_kJ_per_mol": 263.0, "symmetry_number": 2, "searched": {"relaxations by the learned potential": 264, "constitutions ranked by DFT": 7, "forms that DFT began to relax": 6}, "other_forms": [{"form": "[Sn(OH)₄(H₂O)]", "spin": "singlet", "shape": "trigonal bipyramidal", "donors": {"OH": 4, "H₂O": 1}, "free_energy_above_it_with_no_outer_waters_kJ_per_mol": {"ωB97M-V": 6.1, "PBE0-D3(BJ)": 0.9, "r²SCAN-D4": 8.9, "LC-ωPBE-D3(BJ)": 1.5}}, {"form": "[Sn(OH)₄]", "spin": "singlet", "shape": "tetrahedral", "donors": {"OH": 4}, "free_energy_above_it_with_no_outer_waters_kJ_per_mol": {"ωB97M-V": 16.1, "PBE0-D3(BJ)": 5.6, "r²SCAN-D4": 22.8, "LC-ωPBE-D3(BJ)": 7.2}}], "its_clusters_with_outer_waters": [{"hydrogen_bonds_given_to_the_outer_waters": 7, "hydrogen_bonds_taken_from_them": 8, "ωB97M-V_charge_on_them_e": -0.06, "B3LYP-D4_bonds_to_the_centre_Å": {"OH": [2.044, 2.057, 2.064, 2.069], "H₂O": [2.174, 2.203]}, "ωB97M-V_chemical_potential_less_that_with_no_outer_waters_kJ_per_mol": -13.4}, {"hydrogen_bonds_given_to_the_outer_waters": 8, "hydrogen_bonds_taken_from_them": 7, "ωB97M-V_charge_on_them_e": -0.03, "B3LYP-D4_bonds_to_the_centre_Å": {"OH": [2.028, 2.057, 2.068, 2.069], "H₂O": [2.182, 2.188]}, "ωB97M-V_chemical_potential_less_that_with_no_outer_waters_kJ_per_mol": -26.0}, {"hydrogen_bonds_given_to_the_outer_waters": 7, "hydrogen_bonds_taken_from_them": 8, "ωB97M-V_charge_on_them_e": -0.12, "B3LYP-D4_bonds_to_the_centre_Å": {"OH": [2.037, 2.054, 2.064, 2.07], "H₂O": [2.174, 2.179]}, "ωB97M-V_chemical_potential_less_that_with_no_outer_waters_kJ_per_mol": -25.1}]}, {"species": "NO₃⁻", "spin": "singlet", "ωB97M-V_most_negative_donor's_charge_e": -0.6, "ωB97M-V_levels_eV": {"highest filled": -9.76, "lowest empty": 1.329}, "ωB97M-V_dipole_D": 0.0, "ωB97M-V_SMD_solvation_energy_kJ_per_mol": -255.6, "CCSD_T1_diagnostic": 0.0188, "B3LYP-D4_zero_point_energy_kJ_per_mol": 36.6, "symmetry_number": 6, "searched": {"relaxations by the learned potential": 132, "constitutions ranked by DFT": 1, "forms that DFT began to relax": 1}, "its_clusters_with_outer_waters": [{"hydrogen_bonds_given_to_the_outer_waters": 0, "hydrogen_bonds_taken_from_them": 5, "ωB97M-V_charge_on_them_e": -0.22, "ωB97M-V_chemical_potential_less_that_with_no_outer_waters_kJ_per_mol": 8.0}, {"hydrogen_bonds_given_to_the_outer_waters": 0, "hydrogen_bonds_taken_from_them": 5, "ωB97M-V_charge_on_them_e": -0.22, "ωB97M-V_chemical_potential_less_that_with_no_outer_waters_kJ_per_mol": 6.3}, {"hydrogen_bonds_given_to_the_outer_waters": 0, "hydrogen_bonds_taken_from_them": 6, "ωB97M-V_charge_on_them_e": -0.24, "ωB97M-V_chemical_potential_less_that_with_no_outer_waters_kJ_per_mol": 8.5}]}, {"species": "[Sn(NO₃)(OH)₃(H₂O)₂]", "spin": "singlet", "coordination_number": 6, "shape": "octahedral", "opposite_each_other": ["H₂O and O of NO₃", "H₂O and OH", "OH and OH"], "bonds_to_the_centre": [{"donor": "O of NO₃", "B3LYP-D4_lengths_Å": [2.203], "ωB97M-V_bond_orders": [0.35]}, {"donor": "OH", "B3LYP-D4_lengths_Å": [1.997, 2.0, 2.011], "ωB97M-V_bond_orders": [0.65, 0.65, 0.63]}, {"donor": "H₂O", "B3LYP-D4_lengths_Å": [2.233, 2.26], "ωB97M-V_bond_orders": [0.3, 0.29]}], "ωB97M-V_charges_e": {"Sn": 1.97, "NO₃": -0.72, "OH, on average": -0.55, "H₂O, on average": 0.19}, "most_positive_proton": {"on": "O", "ωB97M-V_charge_e": 0.449, "B3LYP-D4_bond_length_Å": 0.974}, "ωB97M-V_levels_eV": {"highest filled": -10.845, "lowest empty": 0.169}, "ωB97M-V_dipole_D": 15.32, "ωB97M-V_SMD_solvation_energy_kJ_per_mol": -171.5, "CCSD_T1_diagnostic": 0.0158, "B3LYP-D4_zero_point_energy_kJ_per_mol": 274.5, "symmetry_number": 1, "searched": {"relaxations by the learned potential": 528, "constitutions ranked by DFT": 26, "forms that DFT began to relax": 18}, "other_forms": [{"form": "[Sn(NO₃)(OH)₃(H₂O)₂]", "spin": "singlet", "shape": "octahedral", "donors": {"O of NO₃": 1, "H₂O": 2, "OH": 3}, "free_energy_above_it_with_no_outer_waters_kJ_per_mol": {"ωB97M-V": 5.4, "PBE0-D3(BJ)": 3.3, "r²SCAN-D4": 4.0, "LC-ωPBE-D3(BJ)": 5.4}}, {"form": "[Sn(NO₃)(OH)₃(H₂O)]", "spin": "singlet", "shape": "trigonal bipyramidal", "donors": {"O of NO₃": 1, "OH": 3, "H₂O": 1}, "free_energy_above_it_with_no_outer_waters_kJ_per_mol": {"ωB97M-V": 10.8, "PBE0-D3(BJ)": 6.1, "r²SCAN-D4": 14.4, "LC-ωPBE-D3(BJ)": 6.4}}], "B3LYP-D4_harmonic_wavenumbers_cm⁻¹": "42 46 88 102 112 118 140 162 165 173 177 182 184 195 202 211 246 281 308 328 470 496 542 560 601 687 708 732 759 815 864 892 915 1055 1325 1521 1569 1575 3715 3724 3750 3778 3784 3790 3801", "B3LYP-D4_atoms_Å": "Sn 0.000 0.000 0.000; O 1.532 -0.264 -1.560; N 2.566 -1.040 -1.406; O 2.767 -1.561 -0.308; O 3.291 -1.206 -2.380; O -0.492 -1.945 0.147; O -1.527 0.683 1.478; O 0.458 2.184 -0.356; O 1.272 0.237 1.525; O -1.327 0.426 -1.431; H 0.083 -2.405 0.779; H -1.195 1.158 2.261; H -2.254 1.220 1.115; H 0.804 2.663 0.417; H -0.269 2.723 -0.715; H 2.037 -0.345 1.378; H -1.765 -0.388 -1.730", "its_clusters_with_outer_waters": [{"hydrogen_bonds_given_to_the_outer_waters": 6, "hydrogen_bonds_taken_from_them": 6, "ωB97M-V_charge_on_them_e": 0.09, "B3LYP-D4_bonds_to_the_centre_Å": {"O of NO₃": [2.239], "OH": [2.02, 2.025, 2.04], "H₂O": [2.107, 2.193]}, "ωB97M-V_chemical_potential_less_that_with_no_outer_waters_kJ_per_mol": -26.4}], "the_first_cluster's_B3LYP-D4_atoms_Å": "Sn 0.000 0.000 0.000; O 1.396 -0.426 -1.697; N 1.896 -1.566 -2.043; O 1.640 -2.577 -1.378; O 2.617 -1.589 -3.035; O -0.513 -1.944 0.349; O -1.296 0.795 1.458; O 0.602 2.068 -0.415; O 1.573 0.042 1.267; O -1.406 0.326 -1.421; H 0.147 -2.495 -0.112; H -0.923 1.112 2.337; H -2.222 0.384 1.629; H 0.928 2.522 0.412; H -0.118 2.612 -0.844; H 2.284 -0.605 1.029; H -1.381 -0.394 -2.095; O -1.500 -1.945 -3.035; H -2.057 -2.397 -2.365; H -2.052 -1.901 -3.830; O -3.660 -0.108 1.849; H -3.655 -1.077 2.052; H -3.974 -0.058 0.916; O -4.003 -0.120 -0.845; H -4.594 0.315 -1.478; H -3.078 0.161 -1.080; O -2.921 -2.750 -0.644; H -3.441 -1.926 -0.750; H -2.054 -2.442 -0.275; O 3.553 -1.827 0.930; H 3.143 -2.527 0.398; H 3.499 -2.140 1.866; O -0.291 1.582 3.761; H 0.151 0.729 4.003; H -0.942 1.762 4.456; O 1.012 -0.812 3.760; H 0.317 -1.492 3.601; H 1.227 -0.494 2.841; O -0.846 -2.713 2.895; H -0.458 -3.594 3.006; H -0.662 -2.463 1.947; O -1.460 2.996 -1.819; H -2.194 3.380 -1.315; H -1.629 2.020 -1.825; O -3.551 -2.843 2.196; H -2.630 -2.889 2.539; H -3.448 -2.993 1.232; O 1.695 2.673 1.962; H 1.004 2.637 2.650; H 1.909 1.717 1.834; O 3.303 -2.389 3.622; H 2.478 -1.871 3.789; H 3.080 -3.302 3.860"}], "run_times": ["a search by a learned potential (OrbMol-v2, with a cheap continuum), with single points by B3LYP-D4 in C-PCM water in PySCF, 4 runs (3 to 17 atoms): 18 to 333 s each on 8 vCPUs (AMD EPYC).", "relaxation of the likeliest forms by B3LYP-D4 in C-PCM water, in PySCF, 5 runs (15 to 20 atoms): 237 to 664 s each on 8 vCPUs (AMD EPYC, Intel Xeon).", "a search by a learned potential (OrbMol-v2, with a cheap continuum), with single points and forces by B3LYP-D4 in C-PCM water in PySCF, 3 runs (15 to 20 atoms): 153 to 267 s each on 8 vCPUs (AMD EPYC, Intel Xeon).", "relaxation of the likeliest forms by B3LYP-D4 in C-PCM water, in PySCF, 2 runs (3 to 4 atoms): 17 to 21 s each on 4 vCPUs (AMD EPYC).", "vibrations by B3LYP-D4 in C-PCM water, in PySCF, 4 runs (3 to 12 atoms): 5 to 327 s each on 4 vCPUs (AMD EPYC, Intel Xeon).", "def2-TZVPD single points in PySCF, in four functionals in SMD water, and in ωB97M-V also in C-PCM and a vacuum, 14 runs (3 to 17 atoms): 11 to 484 s each on 4 vCPUs (AMD EPYC).", "vibrations by B3LYP-D4 in C-PCM water, in PySCF, 5 runs (14 to 17 atoms): 163 to 318 s each on 16 vCPUs (AMD EPYC, Intel Xeon).", "a search of outer waters by a learned potential (OrbMol-v2, with a cheap continuum), 8 runs (40 to 53 atoms): 541 to 1,032 s each on 32 vCPUs (AMD EPYC, Intel Xeon).", "relaxation with outer waters by B3LYP-D4 in C-PCM water, in PySCF, 8 runs (40 to 53 atoms): 320 to 1,119 s each on 16 vCPUs (AMD EPYC, Intel Xeon).", "vibrations with outer waters by B3LYP-D4 in C-PCM water, in PySCF, 11 runs (40 to 53 atoms): 1,091 to 3,431 s each on 32 vCPUs (AMD EPYC, Intel Xeon).", "def2-TZVPD single points in PySCF, in three functionals in SMD water, 3 runs (51 atoms): 943 to 1,234 s each on 16 vCPUs (AMD EPYC, Intel Xeon).", "def2-TZVPD single points in PySCF, in three functionals in SMD water, 3 runs (40 atoms): 1,095 to 1,129 s each on 8 vCPUs (Intel Xeon).", "def2-TZVPD single points in PySCF, in three functionals in SMD water, 2 runs (53 atoms): 840 to 900 s each on 32 vCPUs (Intel Xeon)."]}